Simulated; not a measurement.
{"formula": "Sm(HCO2)3", "space_group": "R3m", "property": "spontaneous polarisation and its reversal", "method": {"name": "r²SCAN, with a search for a non-polar structure from which the Berry phase could be followed, at 0 K", "program": "Our DFT code, with our own scripts for that search", "known_error": "In our tests on eight crystals a second program repeated the reference's energy within about 4 meV per atom, but those references all had sound paths to their crystals, and lay less than 200 meV per atom above them."}, "notes": ["The reference was relaxed with its symmetry held, and is given with its own axes, origin and order of sites.", "References were sought only in the crystal's primitive cell. An antipolar order that needs a larger cell wasn't tried, and could lie far lower, even below the crystal.", "The remaining notes are on the crystal's structure and ground state.", "Sm is calculated as trivalent, with its 4f electrons held in the core, so their moment and levels are left out. Its PAW file is pslibrary's, regenerated with an added f projector that was set by agreement with VASP.", "Sm's empty 4f level may really lie below the conduction band, and narrow the gap.", "The gap in r²SCAN is usually too narrow, unless a real 4f level lies inside it."], "caution": "Some of these results are doubtful; see the notes after them.", "values": {"spontaneous_polarisation_μC_per_cm2": null, "switching_barrier_upper_bound_meV_per_atom": null, "polar_well_depth_upper_bound_meV_per_atom": null, "ideal_switching_field_upper_bound_MV_per_cm": null, "reference_energy_above_the_crystal_meV_per_atom": 1075, "reference_structure": {"space_group": "R-3m", "cell": {"a": 11.685, "c": 4.801}, "sites": [["Sm", "3a", 0, 0, 0], ["H", "9e", 0.5, 0, 0], ["C", "9d", 0.5, 0, 0.5], ["O", "18h", 0.1093, 0.8907, 0.8181]]}}, "structure": {"cell": {"a": 10.493, "c": 4.029}, "sites": [["Sm", "3a", 0, 0, 0], ["H", "9b", 0.1614, 0.8386, 0.469], ["C", "9b", 0.18, 0.82, 0.2101], ["O", "9b", 0.1329, 0.8671, 0.9834], ["O", "9b", 0.2489, 0.7511, 0.162]], "relaxed_in": "r²SCAN", "starting_structure": "a measured one from the Crystallography Open Database"}, "ground_state": {"method": "r²SCAN", "program": "our DFT code", "energy_above_hull_meV_per_atom": 125, "magnetic_order_without_4f_moments": "none"}, "notes_on_the_results": {"notes": ["No polarisation or barrier is given. The reference is a non-polar structure halfway to the reversed crystal, but it has no gap, or one under 0.15 eV, in r²SCAN (whose gaps are usually too narrow). Each atom is taken straight to a nearby place of its kind in the reversed copy, so routes on which a group turns far, and most on which layers slide, aren't tried.", "The reference lies so high that it says little of how firmly the crystal is polar, and no depth is given for the polar well."]}, "run_times": {"this_property": ["Our DFT code, r²SCAN relaxation, 3 runs (13 atoms): from 12 s (4×4×4 k-mesh, 5 steps) to 28 s (112 k-points, 17 steps) on 4 vCPUs (AMD EPYC), summing to 64 s.", "Our DFT code, r²SCAN relaxation, 3 runs (13 atoms): from 7 s (224 k-points, 2 steps) to 17 s (686 k-points, 5 steps) on 16 vCPUs (AMD EPYC), summing to 34 s.", "Together these used 13 vCPU-minutes."]}}